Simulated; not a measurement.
{"formula": "W3Se2S4", "space_group": "P3m1", "property": "spontaneous polarisation and its reversal", "method": {"name": "r²SCAN+rVV10, with a search for a non-polar structure from which the Berry phase could be followed, at 0 K", "program": "The DFT code, with our own scripts for that search", "known_error": "In our tests on eight crystals a second program repeated the reference's energy within about 4 meV per atom, but those references all had sound paths to their crystals, and lay less than 200 meV per atom above them."}, "notes": ["The reference was relaxed with its symmetry held, and is given with its own axes, origin and order of sites.", "References were sought only in the crystal's primitive cell. An antipolar order that needs a larger cell wasn't tried, and could lie far lower, even below the crystal.", "The values leave out spin–orbit coupling.", "The remaining notes are on the crystal's structure and ground state.", "With spin–orbit coupling a gap in r²SCAN+rVV10 is usually too narrow, so it needn't be nearer the real one than the gap without."], "caution": "Some of these results are doubtful; see the notes after them.", "structure": {"cell": {"a": 3.21, "c": 19.662}, "sites": [["W", "1a", 0, 0, 0], ["W", "1a", 0, 0, 0.3569], ["W", "1b", "1/3", "2/3", 0.6729], ["Se", "1b", "1/3", "2/3", 0.0864], ["Se", "1b", "1/3", "2/3", 0.9136], ["S", "1a", 0, 0, 0.5941], ["S", "1a", 0, 0, 0.7517], ["S", "1b", "1/3", "2/3", 0.2781], ["S", "1b", "1/3", "2/3", 0.4357]], "relaxed_in": "r²SCAN+rVV10", "starting_structure": "a calculated one from the Alexandria database"}, "values": {"spontaneous_polarisation_μC_per_cm2": null, "switching_barrier_upper_bound_meV_per_atom": null, "polar_well_depth_upper_bound_meV_per_atom": null, "ideal_switching_field_upper_bound_MV_per_cm": null, "reference_energy_above_the_crystal_meV_per_atom": 85.1, "reference_structure": {"space_group": "R-3m", "cell": {"a": 3.2, "c": 57.756}, "sites": [["W", "3a", 0, 0, 0], ["W", "6c", 0, 0, 0.4457], ["Se", "6c", 0, 0, 0.3634], ["S", "6c", 0, 0, 0.1941], ["S", "6c", 0, 0, 0.2479]]}}, "ground_state": {"method": "r²SCAN+rVV10", "program": "dft", "energy_above_hull_meV_per_atom": 20, "magnetic_order": "none"}, "notes_on_the_results": {"notes": ["No polarisation or barrier is given. The reference is a non-polar structure halfway to the reversed crystal, but it has no gap, or one under 0.15 eV, in r²SCAN+rVV10 (whose gaps are usually too narrow). Each atom is taken straight to a nearby place of its kind in the reversed copy, so routes on which a group turns far, and most on which layers slide, aren't tried.", "With no path to it, a reference this high says little of how firmly the crystal is polar, and no depth is given for the polar well.", "The remaining notes are on the crystal's structure and ground state.", "At its size, the gap in r²SCAN+rVV10 is typically 20 to 40% too narrow, by our tests, and can be under half the real one."]}, "run_times": {"this_property": ["r²SCAN+rVV10 relaxation, 3 runs (9 atoms): from 12 s (56 k-points, 11 steps) to 22 s (540 k-points, 3 steps) on 16 vCPUs (AMD EPYC), summing to 50 s."]}}